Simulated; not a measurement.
{"formula": "Ag2Ga2SeS3", "space_group": "C2", "property": "point defect", "of": {"defect": "F on S's site", "site": ["S", "4c", 0.249, 0.2322, 0.2919]}, "method": {"name": "r²SCAN supercell at one k-point, searched from several starting structures in PBEsol, corrected for its size, and set against HSE06's band edges", "program": "VASP 6.6.1, with our DFT code for the band edges and the permittivity, and pydefect 0.10.1 for the correction", "known_error": "Twenty donors' levels were 0.15 eV from measured ones on average, but the seven deeper than 0.1 eV were 0.4 off and the worst 1.4; formation energies were 0.5 eV off for Schottky and Frenkel pairs, nearly all in halides, and a like calculation of neutral oxygen vacancies was 0.8 eV off."}, "notes": ["F₂ is taken as no richer than at 1000 K and 1 bar, and all else is at 0 K.", "Only the nearest neighbours are listed, so longer bonds may be left out.", "The remaining notes are on the crystal's structure and ground state.", "r²SCAN puts Cu's and Ag's filled d levels too high, so such a compound's gap is typically 0.6 to 1.1 eV too narrow, and can close."], "caution": "Some of these results are doubtful; see the notes after them.", "values": {"host_band_gap_eV": 2.03, "stable_charges": [1, -1], "transition_levels": [{"charges": "+1/-1", "above_valence_band_eV": 1.56, "below_conduction_band_eV": 0.47}], "formation_energy_with_fermi_level_at_valence_band_top_eV": {"+1": 0.11, "0": 1.99, "-1": 3.23}, "formation_energy_with_fermi_level_in_mid_gap_eV": 1.13, "growth_for_these_energies": {"favours_the_defect": "most", "chemical_potentials_from_elements_at_0_K_eV": {"F": -3.67, "S": -0.96}, "in_equilibrium_with": ["elemental Ag", "solid GaF₃ from the Materials Project", "solid GaSe from the Materials Project"]}, "capture_of_a_carrier": {"charge_before": -1, "captures": "hole", "zero_phonon_line_eV": 1.24, "relaxation_energy_eV": 0.39, "mean_phonon_energy_meV": 21, "huang_rhys_factor": 18.3, "classical_barrier_to_nonradiative_capture_eV": 0.46, "emission_peak_if_radiative_eV": 0.85, "emission_width_at_300_K_eV": 0.34}}, "structure": {"cell": {"a": 11.988, "b": 5.763, "c": 5.877, "beta": 118.54}, "sites": [["Ag", "4c", 0.135, 0, 0.871], ["Ga", "4c", 0.126, 0.4825, 0.3803], ["Se", "2a", 0, 0.7101, 0], ["S", "2b", 0, 0.2732, 0.5], ["S", "4c", 0.249, 0.2322, 0.2919]], "relaxed_in": "r²SCAN", "starting_structure": "a calculated one from the Materials Project"}, "ground_state": {"method": "r²SCAN", "program": "our DFT code", "energy_above_hull_meV_per_atom": 3, "magnetic_order": "none"}, "notes_on_the_results": {"notes": ["Charges from +1 to −1 were calculated, in a supercell of 48 atoms whose images lie 10.6 Å apart. There, at one mean-value k-point, away from Γ, VASP relaxed ten defect structures with PBEsol, and then, with r²SCAN, the best at each charge that the defect held. A relaxation stops, often at its first step in the second functional, once it is predicted to gain under 4 meV more in the first or 8 meV in the second, and that gain is counted. One that runs out of steps may have up to 50 meV left. The size correction (after Kumagai and Oba) uses a static permittivity of 9.4 to 9.6 by axis. Of two sites it is on the one that is lowest at a charge of +1, by 0.01 eV in PBEsol. Its other charges were started only there, and on another site its levels may differ.", "Aligned by the mean electrostatic potential, HSE06's valence-band top lies 0.45 eV below r²SCAN's, and its conduction-band bottom 0.21 eV above r²SCAN's, whose gap is 1.36 eV with the supercell's settings. Unless it is said below, a deep level stays put while those edges move, so its depth changes by that edge's shift.", "The level (+1/−1) takes more than one electron at once (negative U), and there the charge 0 lies 0.32 eV higher.", "At a charge of +1, it has 2 Ga at 1.99 Å, where S had 2 Ga at 2.29 Å and 2 Ag at 2.55 Å (of which 2 Ag are now 3.68 to 3.81 Å away), and lies 0.8 Å off the site. At a charge of −1, it has 1 Ga at 1.83 Å and 1 Ag at 2.47 Å, where S had 2 Ga at 2.29 Å and 2 Ag at 2.55 Å (of which 1 Ag is now 2.78 Å away and 1 Ga is now 2.66 Å away), and lies 1.0 Å off the site, and one Ga atom has moved 0.8 Å towards the defect's site.", "These energies put the crystal 3 meV per atom above its competing phases of other formulas, which is within the functional's error, so it is taken as level with them, which narrows the chemical potentials' range or fixes them.", "At a charge of −1 the defect can capture a hole from the valence-band top, which frees 1.24 eV. The atoms then move, by 7.0 amu^½ Å in mass-weighted distance, and give 0.39 eV to phonons, so the emission peaks at 0.85 eV. Of that relaxation, 0.08 eV is the correction for the cell's size, mostly for the ions' polarisation beyond it. The motion and its forces are only those within the cell. By the forces that set off that motion, the phonons' mean energy is 21 meV, and so the Huang–Rhys factor is 18. That makes the band 0.22 eV wide at half its height in the cold, and 0.34 eV at 300 K. The two states' parabolas cross 0.46 eV up, which is the classical barrier to capture without light. Any error in HSE06's gap passes into these energies. This capture is at the level (0/−1), 1.24 eV above the valence-band top and 0.79 eV below the conduction-band bottom. That isn't among the levels above, since the state at a charge of 0 misses being stable by 0.32 eV where it comes nearest. In that state, with one unpaired electron and 46% of the atoms' spin on one Ga and one S, it has 1 Ga at 1.87 Å and 2 Ag at 2.60 to 2.67 Å, where S had 2 Ga at 2.29 Å and 2 Ag at 2.55 Å (of which 1 Ga is now 2.54 Å away), and lies 0.8 Å off the site, and one Ag atom has moved 0.7 Å towards the defect's site. Stiff modes rule the phonons' mean energy, so the Huang–Rhys factor is a lower bound. In our tests in GaN, this method's emission peaks were 0.15 to 0.9 eV too low.", "These further numbers aren't settled. At a charge of 0 the search for a trapped electron found one that is bound by 0.21 eV, but only 25% of it lies on its leading atom. The distortion that traps the electron costs 1.11 eV, so that its light would peak at 0.70 eV."]}, "run_times": {"this_property": ["Our DFT code, r²SCAN single point (8 atoms, 60 k-points): 12 s on 4 vCPUs (AMD EPYC).", "Our DFT code, HSE06 single point with band energies (8 atoms, 100 k-points, bands at 3 k-points): 99 s on 16 vCPUs (AMD EPYC).", "Our DFT code, r²SCAN single point with band energies (8 atoms, 5×5×5 k-mesh, bands at 4 k-points): 16 s on 4 vCPUs (AMD EPYC).", "Our DFT code, r²SCAN DFPT Γ-point phonons, permittivity and Born charges with their ground state (8 atoms, 128 k-points, 726-point k-mesh for the density and further k-points of its own for the field's response): 2.3 min on 16 vCPUs (AMD EPYC).", "pydefect, finite-size charge corrections, 14 runs: 2 to 4 s each on 4 vCPUs, summing to 39 s.", "Its runs, timed or not, include those on the perfect crystal, and any on an element, but not those behind its hull of competing phases."]}}